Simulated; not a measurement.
{"formula": "NaUCl5", "space_group": "C2/c", "property": "band gap", "method": {"name": "HSE06, without phonons or spin–orbit coupling", "program": "dft", "known_error": "We have no test on such magnets, and in our tests on four magnetic dioxides of actinides HSE06 missed the measured gap by 0.3 eV on average."}, "notes": ["Spin–orbit coupling, which is left out, splits a partly filled f shell, and may change this gap markedly.", "Coordinates of k are in the reciprocal axes of the conventional cell.", "The remaining notes are on the crystal's structure and ground state.", "The ground state's moments on uranium are the spins alone, without the orbital moments that spin–orbit coupling brings. The real moments on uranium, and their order, may be quite different, or they may vanish.", "r²SCAN+U can choose the wrong magnetic order, or give one to a crystal that really has none."], "caution": "The crystal's structure or ground state is in some doubt; see the notes after the results.", "values": {"band_gap_eV": 3.35, "gap_type": "direct", "valence_top_at": "zone-boundary point k = (1, 0, 0)", "conduction_bottom_at": "zone-boundary point k = (1, 0, 0)", "least_direct_gap_eV": 3.35, "band_gap_with_spin_orbit_eV": null, "sizes_of_the_largest_moments_within_atomic_spheres_μB": {"U": 1.86}}, "structure": {"cell": {"a": 11.656, "b": 8.191, "c": 10.392, "beta": 116.49}, "sites": [["Na", "4e", 0, 0.475, 0.25], ["U", "4a", 0, 0, 0], ["Cl", "4e", 0, 0.115, 0.25], ["Cl", "8f", 0.0624, 0.296, 0.9681], ["Cl", "8f", 0.2377, 0.0793, 0.643]], "relaxed_in": "r²SCAN+U (U = 1 eV on uranium)", "starting_structure": "a calculated one from the Alexandria database"}, "ground_state": {"method": "r²SCAN+U", "program": "dft", "energy_above_hull_meV_per_atom": 38, "band_gap_eV": 1.95, "band_gap_with_spin_orbit_eV": 1.82, "magnetic_order": "antiferromagnetic", "kind_of_order_is_decided_in_this_method": false}, "notes_on_the_results": {"notes": ["The conduction bands are as low at the zone-boundary point k = (0, 0, 0.5), to within 0.01 eV.", "HSE06 with spin–orbit coupling isn't set up here for magnets. The change that the coupling makes in r²SCAN+U would leave a gap of 3.23 eV, but what it does to this partly filled shell there needn't hold in HSE06.", "The remaining notes are on the crystal's structure and ground state.", "The magnetic order is undecided, since the lowest states are too close to rank with confidence.", "The gap depends on the order: in r²SCAN+U and on the same k-points, another state, with a net moment of 2.0 μB per formula unit, has a gap that is 0.14 eV narrower."]}, "run_times": {"this_property": ["HSE06 single point with band energies, 2 runs (14 atoms, 18 k-points, spin-polarised): 25 min (bands at 4 k-points) and 41 min (bands at 6 k-points) on 16 vCPUs (Intel Xeon).", "PBEsol+U single point, 2 runs (14 atoms, 9 k-points, spin-polarised): 11 s to 2.8 min each on 4 vCPUs (Intel Xeon).", "PBEsol+U search for the lowest filling of the orbitals (14 atoms, 9 k-points, spin-polarised, light settings): 3.7 min on 4 vCPUs (Intel Xeon).", "Together these used 18 vCPU-hours."]}}